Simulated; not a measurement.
{"formula": "YWO4", "space_group": "C2", "property": "band gap and magnetic moments under pressure", "method": {"name": "r²SCAN+U (U = 3 eV on W), from cells of slightly less and more volume with the shape and atoms relaxed, at 0 K", "program": "dft", "known_error": "In our tests of r²SCAN on nine mostly stiff crystals without moments, the gap's dE/d ln V was on average 1.0 eV from the measured one and its dE/dP 7 meV per GPa, though a soft crystal's error per GPa can be many times that, and those tests say nothing of a magnet's slopes."}, "notes": ["The slopes leave out spin–orbit coupling, which can change them.", "The remaining notes are on the crystal's structure and ground state.", "The gap in r²SCAN+U may be too narrow, but a U on Mo or W can also open a gap in a crystal that is really a metal.", "The magnetic orders were compared without spin–orbit coupling, which is strong on W, and can change which is lowest.", "r²SCAN+U can choose the wrong magnetic order, or give one to a crystal that really has none."], "caution": "Some of these results are doubtful; see the notes after them.", "structure": {"cell": {"a": 6.908, "b": 10.954, "c": 5.079, "beta": 130.28}, "sites": [["Y", "2a", 0, 0, 0], ["Y", "2b", 0, 0.2693, 0.5], ["W", "2a", 0, 0.5343, 0], ["W", "2b", 0, 0.7272, 0.5], ["O", "4c", 0.147, 0.8394, 0.417], ["O", "4c", 0.1556, 0.4195, 0.8922], ["O", "4c", 0.235, 0.6654, 0.9513], ["O", "4c", 0.2421, 0.6066, 0.4748]], "relaxed_in": "r²SCAN+U (U = 3 eV on W)", "starting_structure": "a calculated one from the Alexandria database"}, "values": {"gap_slope_with_pressure_meV_per_GPa": -5.2, "gap_slope_with_log_volume_eV": 0.83, "least_direct_gap_slope_with_log_volume_eV": 0.89, "log_moment_slope_with_log_volume": 0.2, "hydrostatic_bulk_modulus_GPa": 161}, "ground_state": {"method": "r²SCAN+U", "program": "dft", "energy_above_hull_meV_per_atom": 46, "band_gap_eV": 0.85, "band_gap_with_spin_orbit_eV": 0.8, "magnetic_order": "antiferromagnetic"}, "notes_on_the_results": {"notes": ["With 2% less and more volume (steps of 0.02 in ln V), and the shape and atoms relaxed, in the same magnetic order, the pressure changes by +3.38 and −3.07 GPa, which is a bulk modulus of 161 GPa. Each 1% of volume changes a by 0.26%, b by 0.44% and c by 0.23%, and the angles too.", "The r²SCAN+U gap changes by −15 meV when squeezed and by +18 meV when stretched, so dE/d ln V is 0.83 eV and dE/dP is −5.2 meV per GPa.", "The least direct gap changes by −16 meV when squeezed and by +20 meV when stretched, so its dE/d ln V is 0.89 eV and its dE/dP is −5.5 meV per GPa.", "The integral of the spin density's size, which is 0.17 μB per atom, changes by −0.40% when squeezed and by +0.39% when stretched, so d ln m/d ln V is 0.20.", "A slope of under 1 eV in the volume is within the method's error, so even its sign is unsure.", "The remaining notes are on the crystal's structure and ground state.", "Another structure of this formula, one built by analogy in space group P2/c, lies 42 meV per atom below the crystal."]}, "run_times": {"this_property": ["r²SCAN+U relaxation in a fixed cell, 7 runs (24 atoms, 144 k-points, spin-polarised): from 98 s (5 steps) to 3.6 min (8 steps) on 16 vCPUs (AMD EPYC), summing to 21 min.", "r²SCAN+U single point with band energies, 3 runs (24 atoms, 144 k-points, spin-polarised): from 48 s to 56 s (both of those: bands at 43 k-points) on 16 vCPUs (AMD EPYC), summing to 2.6 min.", "Together these used 6.3 vCPU-hours."]}}